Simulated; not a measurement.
{"formula": "Cr4Ni15Ga", "space_group": "P4/mmm", "property": "magnetocrystalline anisotropy and orbital moments", "method": {"name": "r²SCAN with spin–orbit coupling, in the projected form, by second variation, summed by tetrahedra", "program": "dft", "known_error": "On 20 ferromagnetic metals in our tests, given their measured structures and orders, it had the measured easy direction for 16 and the anisotropy constant within a factor of two for 10, but another order can reverse its sign. r²SCAN has no unique form for spins that can tilt. On 60 random magnets with small cells, in the DFT code but with smearing, older PAW data and coarser k-meshes, the spin–orbit part in its multicollinear form, which we trust less, differed from the projected form's by a median of 21%, and had the other sign for 6. In the projected form, second variation came within 10% of self-consistent runs for 56 of the 58 of those that had both."}, "notes": ["The anisotropy field is 2K/M, the magnetic hardness is √(K/μ₀M²), and the bound on the energy product is for a coercivity as large as that field.", "The anisotropy is for 0 K, and includes the dipolar energy. We haven't tested the orbital moments against measurements.", "An element's sites are numbered as they come in the structure.", "The remaining notes are on the crystal's structure and ground state.", "r²SCAN puts the magnetic metals Cr, Fe and Co too low in energy beside many of their compounds, so one that has been made can seem unstable, most of all where that element is among its competing phases.", "r²SCAN can give a metal moments that are too large, or that the real one lacks, and can choose the wrong order."], "values": {"anisotropy_constant_MJ_per_m3": 0.12, "anisotropy_energy_meV_per_magnetic_atom": 0.042, "easy_axis": "c", "direction_is_clear_of_the_k_point_error": true, "anisotropy_field_T": 0.74, "magnetic_hardness_parameter": 0.94, "bound_on_the_energy_product_kJ_per_m3": 35, "spin_magnetisation_T": 0.42, "orbital_moments_μB": {"spins along c": {"Cr1": 0.002, "Cr2": 0.003, "Ni1": 0.015, "Ni2": 0.025, "Ni3": 0.022, "Ni4": 0.025, "Ni5": 0.025, "Ni6": 0.027}, "spins along a": {"Cr1": 0.003, "Cr2": 0.004, "Ni1": 0.021, "Ni2": 0.024, "Ni3": 0.02, "Ni4": 0.026, "Ni5": 0.023, "Ni6": 0.025}}}, "structure": {"cell": {"a": 3.527, "c": 17.663}, "sites": [["Cr", "2g", 0, 0, 0.2], ["Cr", "2g", 0, 0, 0.4003], ["Ni", "1c", 0.5, 0.5, 0], ["Ni", "2e", 0, 0.5, 0.5], ["Ni", "2h", 0.5, 0.5, 0.1996], ["Ni", "2h", 0.5, 0.5, 0.4], ["Ni", "4i", 0, 0.5, 0.1006], ["Ni", "4i", 0, 0.5, 0.2996], ["Ga", "1a", 0, 0, 0]], "relaxed_in": "r²SCAN", "starting_structure": "a calculated one from the Alexandria database"}, "ground_state": {"method": "r²SCAN", "program": "dft", "energy_above_hull_meV_per_atom": 17, "magnetic_order": "ferrimagnetic"}, "notes_on_the_results": {"notes": ["Spin–orbit coupling is added to the collinear state by second variation. In r²SCAN the spin moments within atomic spheres are Cr1 2.46, Cr2 2.59, Ni1 −0.28, Ni2 −0.18, Ni3 −0.15, Ni4 −0.17, Ni5 −0.25, Ni6 −0.21 μB.", "The easy axis is c. Spins at right angles to it, along a, cost 0.042 meV per magnetic atom more, so K = 0.123 MJ/m³, to within about 0.041 from the k-points and how they are summed.", "In meV per magnetic atom, the energy along a less that along c is made of +0.064 from spin–orbit coupling in second variation with smearing, −0.006 from removing the smearing and −0.016 from the dipolar fields between the atoms (without a sample's shape). Half the change in each element's spin–orbit energy is Cr +0.006, Ni +0.056, Ga +0.002. That splits what two elements cause together equally between them, and would add up to the first part if second order were exact.", "Orbital moments are means over a site's atoms, projected on orthogonalised (Löwdin) atomic orbitals, in second variation, and positive where parallel to the atom's spin.", "The dipolar part is summed over the spin density of the run without spin–orbit coupling. It leaves out each atom's field on itself, taking an atom to be all the points that lie nearest to it. With touching spheres as the atoms, it would be −0.015 meV per magnetic atom, in place of −0.016.", "In its projected form, r²SCAN sees the spin density only along the direction that is being tested, so a tilt of the spins away from that direction has no exchange field.", "The finest k-mesh has 2,904 points. The directions' energies are summed on it by tetrahedra, which have no smearing but converge more slowly with the k-mesh. The density, the spin and orbital moments and the elements' shares have a Gaussian smearing of 0.1 eV. The PAW data and the cutoff, of 528 eV, are the defaults of the DFT code."]}, "run_times": {"this_property": ["r²SCAN single point (20 atoms, 363 k-points, spin-polarised): 2.1 min on 8 vCPUs (Intel Xeon).", "NumPy and SciPy, dipolar sum over the spin density: 18 s on 8 vCPUs (Intel Xeon).", "r²SCAN single point with force-theorem magnetic anisotropy, continued from the converged state (20 atoms, 363 k-points, 2,904-point k-mesh for the non-self-consistent bands, spin-polarised): 22 min on 8 vCPUs (Intel Xeon).", "Together these used 3.3 vCPU-hours."]}}